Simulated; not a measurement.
{"series": "Core levels of bare Al₂O₃", "what_changes": "its form and face", "about": "These values are gathered from the members' own records, and the series may have further members that aren't given here. A pair of members is compared in the methods that have both. The methods disagree on it if two put it in opposite orders, each by more than any stated margin, and it's otherwise too close to tell if one is within that margin. Signs are counted likewise. A percentage is null where the mean size is within the margin. Agreement between methods doesn't show that they're right.", "quantities": [{"quantity": "shift from the substrate's own line, of a top atom of the substrate's cation, metal or semiconductor, in eV", "methods_and_checks": ["Plane-wave PAW DFT in VASP 6.6.1, as the difference of total energies with and without a core hole, corrected on a surface for the hole's periodic images. Each functional takes the same structure, which r²SCAN+rVV10 in our DFT code relaxed, mostly from a learned potential's proposal. Each element's binding energies are tied to one measured line, so the functionals' agreement on their size shows little, and it's their changes between members that test them. The runs have a frozen core, and on our test molecules r²SCAN's 2p shifts of Al, Si, P and S were on average 6 to 7% larger than all-electron PySCF's, by up to 0.6 eV, and some metals' were off by as large a share or more. A small shift whose initial- and final-state parts nearly cancel can be off by a larger one. A member with unlike atoms of an element gives the sort that its note names. Unless the quantity names an element, that atom can be of another element from one member to the next, as the one that binds comes first. Outside metals each face has its own zero, its vacuum level, so a change of binding energy between faces includes that of their potentials, and spectra wouldn't show it as it stands. Members can differ in their site and coverage, and their own records have the known errors."], "members": [{"member": "bare α-Al₂O₃(0001)", "note": "2p3/2 of Al bonded to 3 O", "r²SCAN": 0.35, "HSE06": 0.43, "PBEsol": 0.44}, {"member": "bare α-Al₂O₃(1-102)", "note": "2p3/2 of Al bonded to 5 O", "r²SCAN": 0.37, "HSE06": 0.42, "PBEsol": 0.4}, {"member": "bare amorphous Al₂O₃", "note": "2p3/2 of Al bonded to 4 O", "r²SCAN": 0.04, "HSE06": 0.05, "PBEsol": 0.1}], "agreement": {"margin": 0.1, "all methods": {"on_each_member's_sign": {"agree": 2, "disagree": 0, "too_close_to_tell": 1}, "on_each_pair's_order": {"agree": 2, "disagree": 0, "too_close_to_tell": 1}}, "HSE06 against r²SCAN": {"on_each_member's_sign": {"agree": 2, "disagree": 0, "too_close_to_tell": 1}, "on_each_pair's_order": {"agree": 2, "disagree": 0, "too_close_to_tell": 1}, "mean_difference": 0.0467, "mean_absolute_difference_as_percent_of_the_mean_size": 18.4, "mean_absolute_difference_in_changes_between_members_as_percent_of_their_mean_size": 21.2}, "PBEsol against r²SCAN": {"on_each_member's_sign": {"agree": 2, "disagree": 0, "too_close_to_tell": 1}, "on_each_pair's_order": {"agree": 2, "disagree": 0, "too_close_to_tell": 1}, "mean_difference": 0.06, "mean_absolute_difference_as_percent_of_the_mean_size": 23.7, "mean_absolute_difference_in_changes_between_members_as_percent_of_their_mean_size": 18.2}}}, {"quantity": "shift from the substrate's own line, of a top atom of the substrate's anion, in eV", "methods_and_checks": ["Plane-wave PAW DFT in VASP 6.6.1, as the difference of total energies with and without a core hole, corrected on a surface for the hole's periodic images. Each functional takes the same structure, which r²SCAN+rVV10 in our DFT code relaxed, mostly from a learned potential's proposal. Each element's binding energies are tied to one measured line, so the functionals' agreement on their size shows little, and it's their changes between members that test them. The runs have a frozen core, and on our test molecules r²SCAN's 2p shifts of Al, Si, P and S were on average 6 to 7% larger than all-electron PySCF's, by up to 0.6 eV, and some metals' were off by as large a share or more. A small shift whose initial- and final-state parts nearly cancel can be off by a larger one. A member with unlike atoms of an element gives the sort that its note names. Unless the quantity names an element, that atom can be of another element from one member to the next, as the one that binds comes first. Outside metals each face has its own zero, its vacuum level, so a change of binding energy between faces includes that of their potentials, and spectra wouldn't show it as it stands. Members can differ in their site and coverage, and their own records have the known errors."], "members": [{"member": "bare α-Al₂O₃(0001)", "note": "1s of O bonded to 3 Al", "r²SCAN": 0.14, "HSE06": 0.16, "PBEsol": 0.14}, {"member": "bare α-Al₂O₃(1-102)", "note": "1s of O bonded to 3 Al", "r²SCAN": -0.76, "HSE06": -0.72, "PBEsol": -0.72}, {"member": "bare amorphous Al₂O₃", "note": "1s of O bonded to 3 Al; the mean of 1 at -0.42 and 8 at 0.69 in r²SCAN", "r²SCAN": 0.56, "HSE06": 0.57, "PBEsol": 0.56}], "agreement": {"margin": 0.1, "all methods": {"on_each_member's_sign": {"agree": 3, "disagree": 0}, "on_each_pair's_order": {"agree": 3, "disagree": 0}}, "HSE06 against r²SCAN": {"on_each_member's_sign": {"agree": 3, "disagree": 0}, "on_each_pair's_order": {"agree": 3, "disagree": 0}, "mean_difference": 0.0233, "mean_absolute_difference_as_percent_of_the_mean_size": 4.8, "mean_absolute_difference_in_changes_between_members_as_percent_of_their_mean_size": 2.3}, "PBEsol against r²SCAN": {"on_each_member's_sign": {"agree": 3, "disagree": 0}, "on_each_pair's_order": {"agree": 3, "disagree": 0}, "mean_difference": 0.0133, "mean_absolute_difference_as_percent_of_the_mean_size": 2.7, "mean_absolute_difference_in_changes_between_members_as_percent_of_their_mean_size": 3.0}}}]}